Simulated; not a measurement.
{"formula": "MnVS4", "space_group": "C2/m", "property": "plasma frequency and Fermi velocity", "method": {"name": "r²SCAN+rVV10", "program": "The DFT code and BoltzTraP2 26.3.1", "known_error": "In our tests on 28 metals, its plasma frequencies missed the measured ones by 13% in the median and were mostly too high, most of all in the magnets Fe and FeSn, at 1.7 and 2.6 times the measured."}, "notes": ["BoltzTraP2 interpolated the bands from 1504 irreducible k-points. The sums over the Fermi surface are at 300 K, without spin–orbit coupling. The plasma frequency is Drude's, unscreened. All electrons are taken to have one mean free path λ, which isn't calculated. Correlations that make electrons heavier are left out.", "These are the figures of the magnetic order that is given, and can change much with that order.", "The remaining notes are on the crystal's structure and ground state.", "Without a U, r²SCAN+rVV10 can turn an insulating sulfide or selenide with moments into a metal, as r²SCAN did GaV₄S₈ in our tests, though most such metals had no gap in HSE06 either.", "r²SCAN+rVV10 can give a metal moments that are too large, or that the real one lacks, and can choose the wrong order."], "structure": {"cell": {"a": 12.577, "b": 3.299, "c": 5.85, "beta": 117.91}, "sites": [["Mn", "2a", 0, 0, 0], ["V", "2d", 0, 0.5, 0.5], ["S", "4i", 0.122, 0, 0.4517], ["S", "4i", 0.3788, 0, 0.0427]], "relaxed_in": "r²SCAN+rVV10", "starting_structure": "a calculated one from the Alexandria database"}, "values": {"plasma_frequency_eV": 1.96, "rms_fermi_velocity_1e5_m_per_s": 3.34, "resistivity_times_mean_free_path_1e-16_ohm_m2": 44.9, "lowest_plasma_frequency_eV": 1.03, "highest_plasma_frequency_eV": 2.43, "resistivity_times_mean_free_path_along_best_axis_1e-16_ohm_m2": 28.1, "resistivity_times_mean_free_path_along_worst_axis_1e-16_ohm_m2": 149, "spin_polarisation_of_current_percent": 97}, "ground_state": {"method": "r²SCAN+rVV10", "program": "dft", "energy_above_hull_meV_per_atom": 29, "magnetic_order": "ferromagnetic"}, "notes_on_the_results": {"notes": ["The plasma frequency is 2.43 eV along c, 2.13 along b and 1.03 normal to the bc plane, with a root mean square of 1.96.", "The resistivity times λ is 28.1 × 10⁻¹⁶ Ω m² along c, 40.8 along b and 149 normal to the bc plane, with a harmonic mean of 44.9.", "The mean plasma frequency is 1.94 eV for the majority spin and 0.25 eV for the minority spin, which add in squares. In these sums the two spins have 0.22 and 0.01 states per eV and atom, with root-mean-square velocities of 3.39 and 2.10 × 10⁵ m/s. With one relaxation time, the current's spin polarisation is 97%, in favour of the majority spin."]}, "run_times": {"this_property": ["r²SCAN+rVV10 single point with band energies, 6 runs (6 atoms, 800 k-points, spin-polarised): from 15 s to 21 s (both of those: bands at 320 k-points) on 16 vCPUs (AMD EPYC), summing to 1.8 min.", "BoltzTraP2, band interpolation and Boltzmann transport, 3 runs (6 atoms, 9 bands): from 5 s (214 irreducible k-points) to 17 s (1,504 irreducible k-points) on 4 vCPUs (AMD EPYC), summing to 27 s.", "Together these used 31 vCPU-minutes."]}}